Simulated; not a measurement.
{"material": "amorphous SnO₂", "defect": "Mo in place of Sn", "method": "These results are calculated by density functional theory, in the hybrid HSE06 unless a key names another functional. The film is modelled by 6 periodic cells, with no surface, which were chosen from 8 for a low energy and a wide gap. First the learned potential PET-MAD-S 1.6 quenched them from the melt at about 60 K/ps, with springs to keep hot anions from pairing. r²SCAN then aged each by keeping whichever of over 100 local disturbances lowered it, and r²SCAN+rVV10 relaxed it to zero stress. Plain r²SCAN then relaxed its atoms once more. Each site is a random Sn atom of a cell. The film only relaxes about the defect, and isn't melted or annealed with it, so an impurity that was there during growth may be bonded otherwise. Our plane-wave PAW DFT code relaxed each charge at fixed volume and spin, first in r²SCAN (500 eV) from distorted starts and from the neighbouring charges' structures, and then in HSE06 (450 eV) from the best of those, at the k-point (¼, ¼, ¼), with Γ too for the band edges. Spin–orbit coupling and zero-point motion are left out. Charged cells have Kumagai and Oba's correction, and vertical levels that of Gake et al., both in our own code, with the film's dielectric constants from perturbation theory in r²SCAN, at Γ in one to three of its cells.", "known_error": "In our tests, mostly on vacancies, H and main-group guests in oxides and nitrides, a site's thermodynamic level in HSE06 moved by 0.05 eV in VASP at the same structures (root mean square), by 0.2 in a cell four times as large, and by 0.2 with 60% more starts, which moved a mean of six sites by 0.1. Most hardly moved, and a few by 1 eV or more. Those starts moved HSE06's vertical levels by 0.4 eV, and formation energies in both HSE06 and r²SCAN by 0.2, apart from two sites in Si₃N₄. Where we compared them, HSE06's gaps of such cells lay from about 1.5 eV under measured ones (SiO₂ and AlN) to about 1 over (Nb₂O₅), so whether a level near an edge is in a real film's gap isn't settled.", "check_against_measurements": "In HSE06, eleven vertical levels in amorphous oxides were 0.9 eV from measured absorption, photoemission and detrapping energies (root mean square), which misses our bar of 0.6, though an absorption also has the attraction that these leave out. The error in a change was 1.2 eV, against 2.1 for predicting none. HSE06's thermodynamic levels in two silicate glasses failed against redox potentials in melts: under 80% of pairs were in order, and changes were worse than predicting none. A melt compensates each charge and these cells don't, and the errors follow the defect's charge, by about 1 eV for each unit.", "definitions": "A level is the Fermi level at which two relaxed charges are equal in energy, whatever barrier lies between them. A vertical level keeps the atoms of its first charge, and has no attraction between electron and hole. Each method's edges are its own highest filled and lowest empty levels of the same cell with nothing added. They can be tail states, and they and the film's own traps can lie on the miscoordinated atoms that a fast quench leaves. U is the level at which a charge gains an electron less that at which it loses one. It is given only at sites where every carrier is on or beside the defect, and the spin on the Mo changes in both steps with no bond between anions made or broken, so its mean needn't be the difference of the mean levels. A carrier counts as spread if under about half of it lies in a sphere of 15 atoms' volume. So small a cell can't hold a shallow, hydrogen-like state. A state with no unpaired electron is spin-restricted. Each method has its own state of each charge, which is the lowest that it found, except that one with a spread carrier has to be 0.7 eV lower to count, and one with a carrier trapped elsewhere 0.5 eV. Charges that weren't tried can be lower, as the film itself can trap further carriers. A bond is any contact within 0.45 Å of the covalent radii's sum that no third atom bridges at over 80°. Formation energies have the Fermi level at the method's own valence edge, and exchange atoms with bcc Mo and grey Sn. They leave out what the glass itself gained, where undoing the defect shows a gain. If the Mo held all the change, its formal valence would be the charge plus 4. An atom's spin or share is that in its Voronoi cell.", "charges_tried": ["+2", "+1", "0", "−1"], "site": "4 of 6", "place_angstrom": [7.62, 4.99, 5.15], "bonds_of_the_Sn_that_was_there_in_r2scan": "O at 2.04, O at 2.07, O at 2.14, O at 2.19, O at 2.20, O at 2.26, O at 2.28 Å", "the_host_cells_atoms_by_number_of_bonds_in_r2scan": {"O": {"2": 5, "3": 63, "4": 2}, "Sn": {"5": 5, "6": 28, "7": 2}}, "structure_before_relaxing_made_from_the_r2scan_host": {"lattice_angstrom": [[11.402, 0.117, -0.238], [0.113, 10.797, -0.205], [-0.235, -0.208, 10.659]], "positions_angstrom": {"O1": [2.22, 2.74, 1.47], "O2": [10.14, 9.42, 7.21], "O3": [3.36, 10.48, 5.67], "O4": [4.82, 5.14, 2.69], "O5": [4.59, 1.64, 4.82], "O6": [10.45, 1.57, 7.45], "O7": [7.07, 0.49, 0.12], "O8": [5.17, 8.5, 3.96], "O9": [1.44, 6.41, 10.57], "O10": [8.91, 8.32, 10.08], "O11": [3.49, 7.62, 2.02], "O12": [1.9, 9.0, 4.28], "O13": [7.4, 3.14, 1.18], "O14": [3.77, 1.87, 7.65], "O15": [5.37, 4.97, 5.31], "O16": [0.15, 0.41, 1.94], "O17": [3.04, 10.52, -0.05], "O18": [6.83, 8.38, 1.45], "O19": [1.16, 1.47, 4.65], "O20": [9.75, 6.86, 6.24], "O21": [1.24, 2.93, 6.63], "O22": [5.2, -0.11, 2.29], "O23": [4.04, 1.62, 10.19], "O24": [9.22, 9.83, 1.95], "O25": [0.78, 7.86, 6.42], "O26": [7.32, 1.51, 8.49], "O27": [4.08, 4.76, 0.13], "O28": [5.25, 10.15, 8.38], "O29": [9.71, 6.1, 0.91], "O30": [0.21, 1.46, 10.11], "O31": [10.88, 10.2, 4.36], "O32": [9.63, 2.24, 1.26], "O33": [7.23, 6.4, 6.62], "O34": [8.12, 0.89, 6.21], "O35": [3.98, 7.84, 10.3], "O36": [1.44, 0.55, 8.09], "O37": [11.1, 7.4, 3.46], "O38": [4.69, 7.66, 6.62], "O39": [7.44, 8.8, 7.42], "O40": [0.36, 9.16, 9.96], "O41": [5.99, 3.77, 9.64], "O42": [0.21, 4.2, 0.44], "O43": [2.89, 9.01, 8.07], "O44": [4.55, 4.91, 7.85], "O45": [6.12, 10.11, 5.53], "O46": [9.46, 0.08, 9.95], "O47": [8.53, 8.98, 4.76], "O48": [6.99, 6.7, 4.02], "O49": [4.88, 2.65, 2.16], "O50": [3.11, 3.71, 5.02], "O51": [2.17, 5.82, 7.39], "O52": [9.02, 3.25, 9.31], "O53": [7.16, 3.84, 6.95], "O54": [2.89, 0.24, 3.04], "O55": [7.54, 0.88, 3.23], "O56": [1.36, 5.55, 2.45], "O57": [0.16, 5.04, 5.16], "O58": [2.07, 3.61, 9.36], "O59": [10.77, 6.77, 8.64], "O60": [11.27, 3.57, 2.83], "O61": [9.79, 1.86, 4.08], "O62": [2.92, 6.83, 4.86], "O63": [10.98, 4.37, 7.98], "O64": [6.67, 5.95, 1.2], "O65": [8.96, 4.8, 3.41], "O66": [6.96, 3.39, 4.07], "O67": [8.33, 5.88, 9.1], "O68": [6.23, 6.97, 9.26], "O69": [9.41, 3.76, 5.83], "O70": [1.0, 8.77, 1.81], "Sn71": [8.86, 0.12, 4.51], "Sn72": [2.14, 4.84, 0.61], "Sn73": [2.79, 1.8, 5.85], "Sn74": [1.85, 7.33, 3.16], "Sn75": [6.54, 5.22, 8.24], "Sn76": [3.58, 5.39, 6.1], "Sn77": [9.15, 7.83, 8.05], "Sn78": [2.14, 8.26, 10.86], "Sn79": [5.74, 4.19, 1.05], "Sn80": [10.49, 8.4, 5.16], "Sn81": [8.48, 2.84, 2.86], "Sn82": [4.77, 8.16, 8.59], "Sn83": [5.46, 7.08, 2.52], "Sn84": [7.95, 7.13, 0.25], "Sn85": [10.74, 5.54, 2.77], "Sn86": [0.23, 2.34, 1.35], "Sn87": [2.69, 8.52, 6.11], "Sn88": [0.23, 5.89, 7.07], "Sn89": [6.62, 8.07, 5.49], "Sn90": [11.21, 3.16, 4.88], "Sn91": [10.58, 9.77, 0.51], "Sn92": [3.67, 1.19, 1.41], "Sn93": [4.03, 3.37, 9.06], "Sn94": [10.11, 5.09, 9.69], "Sn95": [1.11, 10.56, 3.38], "Sn96": [3.26, 0.17, 8.91], "Sn97": [8.7, 2.59, 7.31], "Sn98": [7.24, 10.33, 1.57], "Sn99": [11.01, -0.07, 8.61], "Sn100": [0.64, 2.56, 8.49], "Sn101": [4.91, 3.5, 4.0], "Sn102": [6.89, 10.73, 7.26], "Sn103": [8.13, 1.72, 10.36], "Sn104": [4.68, 10.48, 4.02], "Mo105": [7.62, 4.99, 5.15]}}, "gap_in_hse06_ev": 2.2, "gap_in_r2scan_ev": 1.12, "levels": [{"charges": "+2/+1", "above_valence_edge_in_hse06_ev": 2.25, "below_conduction_edge_in_hse06_ev": -0.06, "above_valence_edge_in_r2scan_ev": 1.58, "notes_on_hse06": ["Here it lies above the conduction edge, so charge +1 is at best metastable."]}, {"charges": "+1/0", "above_valence_edge_in_hse06_ev": 2.6, "below_conduction_edge_in_hse06_ev": -0.4, "above_valence_edge_in_r2scan_ev": 1.87, "notes_on_hse06": ["Here it lies above the conduction edge, so charge 0 is at best metastable."]}, {"charges": "0/−1", "above_valence_edge_in_hse06_ev": null, "below_conduction_edge_in_hse06_ev": null, "notes_on_hse06": ["Here there is no value, as a carrier is spread over the cell at charge −1."]}], "vertical_levels": [{"from_charge": "+1", "to_charge": "+2", "above_valence_edge_in_hse06_ev": 0.84, "below_conduction_edge_in_hse06_ev": 1.35}, {"from_charge": "0", "to_charge": "+1", "above_valence_edge_in_hse06_ev": 1.53, "below_conduction_edge_in_hse06_ev": 0.66}], "u_by_charge_in_hse06_ev": {"+1": 0.35}, "states_in_hse06": [{"charge": "+2", "unpaired_electrons": 0, "lowest_of_the_charges_tried_at_fermi_levels": "throughout the gap", "formation_energy_in_r2scan_ev": -3.81, "correction_included_in_hse06_ev": 0.4, "bonds_of_the_added_Mo": "O at 1.78, O at 1.82, O at 1.92, O at 1.99, O at 2.07, O at 2.16, O at 2.36 Å", "unpaired_electrons_tried_in_either_method": [0], "starts": {"HSE06": 2, "r²SCAN": 7}, "largest_force_ev_per_angstrom": 0.022, "relaxed_positions_of_atoms_that_moved_over_0.15_angstrom": {"O8": [5.48, 8.32, 3.87], "O11": [3.38, 7.76, 2.06], "O19": [1.37, 1.44, 4.51], "O22": [5.36, -0.1, 2.39], "O33": [7.06, 6.28, 6.6], "O38": [4.49, 7.51, 6.71], "O48": [7.6, 6.51, 4.31], "O53": [7.01, 3.8, 6.97], "O54": [3.0, 0.08, 2.98], "O55": [7.79, 0.93, 3.23], "O61": [9.81, 2.11, 4.38], "O69": [9.02, 4.18, 5.87], "Sn71": [8.98, 0.25, 4.65], "Sn77": [9.29, 7.91, 8.07], "Sn83": [5.29, 7.21, 2.15], "Sn89": [6.88, 8.07, 5.43], "Sn90": [11.53, 3.12, 4.68]}}, {"charge": "+1", "unpaired_electrons": 1, "carriers": "on or beside the defect", "formation_energy_in_r2scan_ev": -2.23, "correction_included_in_hse06_ev": 0.11, "bonds_of_the_added_Mo": "O at 1.83, O at 1.95, O at 2.00, O at 2.07, O at 2.10, O at 2.12, O at 2.37 Å", "atoms_with_most_spin": [{"atom": "Mo105", "spin": 0.82}], "unpaired_electrons_tried_in_either_method": [1], "starts": {"HSE06": 1, "r²SCAN": 9}, "largest_force_ev_per_angstrom": 0.017, "relaxed_positions_of_atoms_that_moved_over_0.15_angstrom": {"O19": [1.32, 1.45, 4.52], "O22": [5.33, -0.07, 2.37], "O38": [4.55, 7.55, 6.67], "O53": [7.01, 3.82, 7.01], "O54": [2.98, 0.12, 2.99], "O55": [7.76, 0.91, 3.23], "O61": [9.8, 2.07, 4.31], "O69": [9.03, 4.05, 5.84], "Sn71": [8.97, 0.23, 4.64], "Sn89": [6.8, 8.1, 5.43], "Sn90": [11.47, 3.13, 4.71], "Mo105": [7.52, 4.93, 5.28]}}, {"charge": "0", "unpaired_electrons": 2, "carriers": "on or beside the defect", "formation_energy_in_r2scan_ev": -0.36, "bonds_of_the_added_Mo": "O at 2.02, O at 2.06, O at 2.08, O at 2.09, O at 2.10, O at 2.16, O at 2.33 Å", "atoms_with_most_spin": [{"atom": "Mo105", "spin": 1.61}], "other_minima": [{"uncorrected_energy_over_this_in_hse06_ev": 0.29, "unpaired_electrons": 2, "carriers": "some away from the defect"}, {"uncorrected_energy_over_this_in_hse06_ev": 0.58, "unpaired_electrons": 0, "carriers": "some spread over the cell"}], "unpaired_electrons_tried_in_either_method": [0, 2], "starts": {"HSE06": 3, "r²SCAN": 10}, "largest_force_ev_per_angstrom": 0.016}, {"charge": "−1", "unpaired_electrons": 1, "carriers": "some spread over the cell", "bonds_of_the_added_Mo": "O at 2.02, O at 2.06, O at 2.07, O at 2.09, O at 2.11, O at 2.15, O at 2.34 Å", "atoms_with_most_spin": [{"atom": "Mo105", "spin": 1.6}], "other_minima": [{"uncorrected_energy_over_this_in_hse06_ev": 0.0, "unpaired_electrons": 3}, {"uncorrected_energy_over_this_in_hse06_ev": 0.29, "unpaired_electrons": 1}], "unpaired_electrons_tried_in_either_method": [1, 3], "starts": {"HSE06": 4, "r²SCAN": 12}, "largest_force_ev_per_angstrom": 0.013}]}